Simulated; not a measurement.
{"material": "amorphous Al₂O₃ on 4H-SiC", "family": "amorphous insulators on GaN and silicon carbide", "design": {"channel": "4H-SiC", "host": "Al", "guest": null, "share": 0.5, "nitrogen": 0}, "what": "one cell of amorphous Al₂O₃", "formula": "Al50O75", "method": "Quenched from the melt with the learned potential PET-MAD, which also gave the vibrations, and relaxed with its cell in r²SCAN (our DFT code). The gap with vibrations is from one snapshot, so its difference from the gap at rest is noisy. A gap is at Γ. It passes over one filled level for every 20 anions, and up to as many empty ones that are spread over fewer than ten atoms. Our DFT code is version 0.2.0, and VASP is version 6.6.1, in our patched build r10. PET-MAD gives forces in two ways, as the gradient of its energy and by a quicker direct prediction, which needn't agree with it. This cell was quenched with the gradient, and the glasses in the method's own check against measurements with the direct forces. The optical permittivity is from r²SCAN in VASP.", "check_against_measurements": {"summary": "Barriers for holes were compared with 18 photoemission values from three groups, mostly of simple oxides on GaN. A change of insulator within one group's values was 0.63 eV off, against 1.03 eV for predicting no change, but among the metal oxides alone it was hardly better than predicting no change. Barriers for electrons failed the same check (1.6 eV off, no better than no change), and oxynitrides, the interface's own dipole and the other properties are unchecked.", "properties": {"barrier for holes": {"bar": "missed, with an error in a change of 0.63 eV, where 0.5 was allowed and predicting no change gives 1.03", "least_change_taken_as_resolved": "0.65 eV"}}, "failed": {"barrier for electrons": "an error in a change of 1.63 eV, against a bar of 0.50 and 1.60 for predicting no change"}}, "known_limit": "Against 12 measured cases on GaN and SiC, ten of this method's conduction edges were within about 0.8 eV, as often high as low. MgO's was about 3 eV too low, and that of an oxide of Al and Ti 1.5 eV too high. So a change in the barrier for electrons between insulators was no better than predicting none.", "caveats": ["By our own rule, a cell is partly crystallised if its cations' strongest Bragg peak is over half a perfect crystal's. Glassy ones have 0.15 to 0.4 of it, and some lie between.", "The hybrid's gaps of these glasses can miss those of real films by about 2 eV either way. Silica's is 9.9 eV against a measured 8.9 (Afanas'ev and Stesmans, 2000), and MgO's barriers on GaN are 2.3 eV for holes and 0.1 for electrons, against a measured 1.2 and 2.8 (Supardan and colleagues, 2019)."], "quench_ps": 13.8, "partly_crystallised": false, "density_g_cm3": 3.117, "optical_permittivity_zz": 2.77, "gap_ev": {"r2scan": 4.366, "hse06": 5.438, "dielectric_dependent_pbe0": 7.311, "dielectric_dependent_pbe0_with_vibrations": 6.964}, "cations": {"Al": {"anions_around": 4.58, "median_bond_angstrom": 1.817}}, "largest_force_left_ev_angstrom": 0.012, "structure_from_learned_potential": {"lattice_angstrom": [[11.092, 0.0, 0.0], [0.0, 11.092, 0.0], [0.0, 0.0, 11.092]], "sites_fractional": [["Al", 0.0213, 0.3683, 0.5017], ["O", 0.3393, 0.7439, 0.9134], ["O", 0.9951, 0.9445, 0.872], ["O", 0.8046, 0.4245, 0.2377], ["Al", 0.8186, 0.8606, 0.5998], ["Al", 0.8819, 0.1373, 0.4702], ["O", 0.029, 0.1062, 0.395], ["Al", 0.2579, 0.7876, 0.2977], ["Al", 0.3022, 0.2543, 0.4], ["Al", 0.624, 0.9904, 0.059], ["Al", 0.4095, 0.0555, 0.8967], ["O", 0.8841, 0.3056, 0.4424], ["O", 0.6941, 0.9446, 0.6628], ["O", 0.1552, 0.3272, 0.4035], ["O", 0.4971, 0.9317, 0.8177], ["Al", 0.6222, 0.7694, 0.1641], ["Al", 0.3668, 0.832, 0.773], ["O", 0.0728, 0.4613, 0.6331], ["Al", 0.8848, 0.8741, 0.1098], ["Al", 0.1038, 0.807, 0.6444], ["O", 0.7563, 0.2661, 0.0358], ["Al", 0.2304, 0.463, 0.6713], ["O", 0.0043, 0.5119, 0.4225], ["O", 0.9618, 0.9177, 0.2415], ["O", 0.1192, 0.4073, 0.171], ["O", 0.3887, 0.2003, 0.8199], ["O", 0.4136, 0.3037, 0.4951], ["Al", 0.8993, 0.5876, 0.9999], ["O", 0.1179, 0.7457, 0.804], ["O", 0.899, 0.7162, 0.3389], ["Al", 0.5981, 0.5427, 0.0621], ["O", 0.3518, 0.9441, 0.3053], ["O", 0.1499, 0.5642, 0.0099], ["Al", 0.1141, 0.3996, 0.0018], ["O", 0.8507, 0.5519, 0.6081], ["O", 0.9529, 0.5875, 0.1515], ["O", 0.487, 0.6446, 0.148], ["O", 0.4499, 0.7066, 0.7007], ["O", 0.2543, 0.1123, 0.4626], ["Al", 0.1133, 0.0966, 0.5403], ["Al", 0.2158, 0.6481, 0.8869], ["O", 0.9003, 0.0348, 0.0774], ["O", 0.1283, 0.15, 0.813], ["Al", 0.6079, 0.2649, 0.9751], ["Al", 0.5096, 0.3514, 0.2391], ["Al", 0.3686, 0.6906, 0.5601], ["Al", 0.0949, 0.2785, 0.2625], ["Al", 0.7521, 0.3847, 0.3903], ["Al", 0.9317, 0.0753, 0.2328], ["Al", 0.9823, 0.8492, 0.3831], ["O", 0.5662, 0.7932, 0.3123], ["O", 0.026, 0.2187, 0.6005], ["O", 0.5258, 0.8563, 0.0607], ["O", 0.7555, 0.5487, 0.4054], ["O", 0.9619, 0.2296, 0.1956], ["O", 0.7642, 0.1632, 0.5815], ["Al", 0.8281, 0.5886, 0.2582], ["O", 0.2694, 0.7765, 0.1441], ["O", 0.3764, 0.2614, 0.2468], ["Al", 0.5063, 0.9419, 0.3219], ["Al", 0.2968, 0.1861, 0.1151], ["O", 0.6583, 0.3923, 0.5373], ["O", 0.5505, 0.3838, 0.0843], ["O", 0.9183, 0.7592, 0.004], ["O", 0.7038, 0.6323, 0.1637], ["Al", 0.6835, 0.6185, 0.849], ["Al", 0.6336, 0.0686, 0.5848], ["O", 0.7309, 0.8803, 0.1356], ["Al", 0.132, 0.9963, 0.8026], ["Al", 0.9588, 0.7776, 0.8464], ["O", 0.2685, 0.799, 0.6298], ["O", 0.4898, 0.4772, 0.3328], ["O", 0.3634, 0.7198, 0.3998], ["O", 0.1076, 0.9741, 0.6416], ["Al", 0.8235, 0.3222, 0.8945], ["O", 0.9362, 0.811, 0.6923], ["Al", 0.8641, 0.3333, 0.1292], ["O", 0.5508, 0.1196, 0.9835], ["Al", 0.5006, 0.4398, 0.5047], ["Al", 0.416, 0.2705, 0.6686], ["O", 0.2404, 0.2923, 0.0063], ["Al", 0.493, 0.6436, 0.3377], ["Al", 0.9443, 0.5061, 0.7203], ["O", 0.1851, 0.1453, 0.2265], ["O", 0.6375, 0.5604, 0.7141], ["Al", 0.0119, 0.2527, 0.7627], ["O", 0.1447, 0.884, 0.3677], ["Al", 0.8936, 0.6342, 0.479], ["Al", 0.2393, 0.2596, 0.8421], ["O", 0.2835, 0.9633, 0.8211], ["Al", 0.6902, 0.5914, 0.566], ["O", 0.3339, 0.0627, 0.0352], ["Al", 0.1099, 0.5701, 0.1714], ["O", 0.555, 0.188, 0.6521], ["O", 0.9398, 0.4018, 0.0015], ["O", 0.1061, 0.3675, 0.8431], ["O", 0.2645, 0.5598, 0.5428], ["Al", 0.652, 0.1251, 0.3207], ["O", 0.8804, 0.3638, 0.7476], ["O", 0.9377, 0.6035, 0.8437], ["Al", 0.6527, 0.9002, 0.8122], ["O", 0.6313, 0.2812, 0.3186], ["O", 0.7483, 0.5309, 0.9678], ["O", 0.6706, 0.3093, 0.8292], ["O", 0.5283, 0.6048, 0.5027], ["Al", 0.88, 0.0439, 0.9236], ["O", 0.5779, 0.0407, 0.2119], ["O", 0.5362, 0.5824, 0.9161], ["O", 0.9002, 0.1828, 0.8581], ["Al", 0.1359, 0.5974, 0.4481], ["O", 0.5787, 0.0362, 0.4382], ["O", 0.2933, 0.5406, 0.7958], ["Al", 0.3965, 0.7612, 0.06], ["O", 0.2586, 0.3076, 0.6798], ["O", 0.456, 0.4309, 0.6693], ["O", 0.8961, 0.9467, 0.4898], ["O", 0.05, 0.722, 0.5133], ["Al", 0.4708, 0.5607, 0.7674], ["O", 0.8046, 0.104, 0.3282], ["Al", 0.6877, 0.2899, 0.6644], ["Al", 0.2164, 0.0227, 0.3319], ["O", 0.7286, 0.9909, 0.9198], ["O", 0.1707, 0.6392, 0.2994], ["O", 0.7585, 0.7346, 0.5338], ["O", 0.7258, 0.7654, 0.838]]}, "structure_after_r2scan": {"lattice_angstrom": [[11.126, 0.013, -0.079], [0.013, 11.021, -0.079], [-0.079, -0.079, 11.076]], "sites_fractional": [["Al", 0.02, 0.3685, 0.4996], ["O", 0.3394, 0.7434, 0.9135], ["O", 0.9962, 0.946, 0.874], ["O", 0.8065, 0.4241, 0.237], ["Al", 0.8188, 0.8621, 0.601], ["Al", 0.8834, 0.1368, 0.4737], ["O", 0.0295, 0.1023, 0.3952], ["Al", 0.258, 0.7869, 0.2985], ["Al", 0.3016, 0.2537, 0.3991], ["Al", 0.6233, 0.9896, 0.0598], ["Al", 0.4094, 0.0562, 0.8969], ["O", 0.8828, 0.305, 0.4433], ["O", 0.6945, 0.9459, 0.6639], ["O", 0.1548, 0.3275, 0.4038], ["O", 0.4969, 0.9323, 0.8163], ["Al", 0.622, 0.7692, 0.165], ["Al", 0.366, 0.8314, 0.7739], ["O", 0.0722, 0.4611, 0.6319], ["Al", 0.8838, 0.8746, 0.111], ["Al", 0.1036, 0.807, 0.6451], ["O", 0.7577, 0.2648, 0.0349], ["Al", 0.2301, 0.4626, 0.6684], ["O", 0.0018, 0.5116, 0.4209], ["O", 0.9614, 0.9164, 0.2437], ["O", 0.1221, 0.4108, 0.1693], ["O", 0.3885, 0.2009, 0.8189], ["O", 0.4142, 0.3034, 0.4936], ["Al", 0.9001, 0.5892, 0.999], ["O", 0.1188, 0.7461, 0.8039], ["O", 0.8971, 0.7165, 0.3404], ["Al", 0.5985, 0.5419, 0.0618], ["O", 0.3502, 0.9447, 0.3046], ["O", 0.1491, 0.5654, 0.0079], ["Al", 0.1135, 0.4, 0.9999], ["O", 0.8514, 0.5508, 0.6073], ["O", 0.9532, 0.5885, 0.1509], ["O", 0.4876, 0.6439, 0.1475], ["O", 0.4496, 0.7059, 0.7013], ["O", 0.2538, 0.1128, 0.4641], ["Al", 0.1141, 0.0948, 0.5411], ["Al", 0.216, 0.6474, 0.8866], ["O", 0.9007, 0.0358, 0.0803], ["O", 0.1279, 0.1505, 0.8124], ["Al", 0.609, 0.2639, 0.9745], ["Al", 0.5094, 0.3509, 0.2376], ["Al", 0.3685, 0.69, 0.5596], ["Al", 0.0981, 0.2833, 0.259], ["Al", 0.7528, 0.3849, 0.3885], ["Al", 0.9336, 0.0757, 0.2378], ["Al", 0.9827, 0.8491, 0.3853], ["O", 0.5658, 0.794, 0.3128], ["O", 0.023, 0.2158, 0.5996], ["O", 0.5247, 0.8553, 0.0612], ["O", 0.7541, 0.5494, 0.4041], ["O", 0.9638, 0.2305, 0.1989], ["O", 0.7647, 0.1638, 0.5827], ["Al", 0.8289, 0.5884, 0.2576], ["O", 0.2691, 0.7701, 0.1446], ["O", 0.3758, 0.2625, 0.2461], ["Al", 0.5048, 0.9432, 0.3212], ["Al", 0.2962, 0.1865, 0.1144], ["O", 0.6593, 0.3935, 0.536], ["O", 0.5516, 0.3831, 0.0838], ["O", 0.9191, 0.7605, 0.0035], ["O", 0.7041, 0.6315, 0.1625], ["Al", 0.6841, 0.6175, 0.8493], ["Al", 0.6343, 0.0702, 0.5858], ["O", 0.7306, 0.8797, 0.1356], ["Al", 0.1318, 0.9959, 0.8048], ["Al", 0.9609, 0.7778, 0.8467], ["O", 0.2676, 0.7976, 0.6306], ["O", 0.4898, 0.4775, 0.3321], ["O", 0.3644, 0.7204, 0.4003], ["O", 0.1079, 0.9736, 0.6427], ["Al", 0.8224, 0.3233, 0.8946], ["O", 0.9362, 0.8112, 0.6931], ["Al", 0.8663, 0.332, 0.129], ["O", 0.5507, 0.1191, 0.9841], ["Al", 0.5018, 0.4393, 0.5039], ["Al", 0.4165, 0.2706, 0.6679], ["O", 0.239, 0.292, 0.0047], ["Al", 0.4938, 0.6441, 0.3389], ["Al", 0.9446, 0.5043, 0.7198], ["O", 0.1863, 0.1468, 0.227], ["O", 0.6385, 0.5589, 0.7135], ["Al", 0.0091, 0.2503, 0.7626], ["O", 0.1455, 0.8834, 0.3688], ["Al", 0.8907, 0.6348, 0.4795], ["Al", 0.2389, 0.2611, 0.8393], ["O", 0.283, 0.963, 0.8225], ["Al", 0.6906, 0.5906, 0.5663], ["O", 0.3348, 0.0625, 0.035], ["Al", 0.1109, 0.5744, 0.169], ["O", 0.5563, 0.1908, 0.652], ["O", 0.9413, 0.3987, 0.0016], ["O", 0.1042, 0.3682, 0.8405], ["O", 0.2624, 0.5592, 0.5412], ["Al", 0.6532, 0.1246, 0.3222], ["O", 0.8768, 0.3627, 0.7461], ["O", 0.9394, 0.6031, 0.8438], ["Al", 0.6521, 0.9008, 0.8115], ["O", 0.6324, 0.2817, 0.3171], ["O", 0.7507, 0.5292, 0.9662], ["O", 0.6697, 0.31, 0.8301], ["O", 0.5284, 0.6053, 0.5039], ["Al", 0.8797, 0.0444, 0.9261], ["O", 0.5768, 0.0407, 0.2124], ["O", 0.5379, 0.5815, 0.9155], ["O", 0.8994, 0.1821, 0.858], ["Al", 0.1328, 0.5974, 0.4476], ["O", 0.5789, 0.0375, 0.4383], ["O", 0.2933, 0.5394, 0.7951], ["Al", 0.3963, 0.7598, 0.0611], ["O", 0.2588, 0.3066, 0.6772], ["O", 0.4559, 0.4312, 0.6682], ["O", 0.8959, 0.948, 0.4925], ["O", 0.0487, 0.7232, 0.5133], ["Al", 0.4715, 0.5606, 0.7668], ["O", 0.8053, 0.1035, 0.3297], ["Al", 0.6904, 0.2933, 0.6648], ["Al", 0.2143, 0.023, 0.332], ["O", 0.7284, 0.9912, 0.9217], ["O", 0.1682, 0.6409, 0.3013], ["O", 0.7579, 0.7348, 0.5354], ["O", 0.7238, 0.7652, 0.8374]]}, "run_times": ["r²SCAN and HSE06 on the channel's crystal in our DFT code (8 atoms): 8 s on 16 vCPUs (Intel Xeon).", "melt and quench of the insulator on the channel with PET-MAD, 10 runs (295 atoms): 689 to 2,245 s each on 16 vCPUs (AMD EPYC, Intel Xeon).", "r²SCAN relaxation of the stack in our DFT code, 10 runs (391 atoms): 114 to 280 s each on 16 vCPUs (AMD EPYC, Intel Xeon).", "melt, quench and vibrations of the glass with PET-MAD, on its energy's gradient, 6 runs (125 atoms): 4,815 to 4,886 s each on 4 vCPUs (AMD EPYC).", "r²SCAN relaxation of the glass in our DFT code, 6 runs (125 atoms): 53 to 286 s each on 16 vCPUs (AMD EPYC).", "levels of the glass in our DFT code, once with HSE06 and twice with dielectric-dependent PBE0, 6 runs (125 atoms): 140 to 307 s each on 16 vCPUs (AMD EPYC, Intel Xeon)."]}